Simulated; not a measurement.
{"formula": "Mg2NiRhP2", "space_group": "Ibam", "property": "plasma frequency and Fermi velocity", "method": {"name": "r²SCAN", "program": "The DFT code and BoltzTraP2 26.3.1", "known_error": "In our tests on 28 metals, its plasma frequencies missed the measured ones by 13% in the median and were mostly too high, most of all in the magnets Fe and FeSn, at 1.7 and 2.6 times the measured."}, "notes": ["BoltzTraP2 interpolated the bands from 1800 irreducible k-points. The sums over the Fermi surface are at 300 K, without spin–orbit coupling. The plasma frequency is Drude's, unscreened. All electrons are taken to have one mean free path λ, which isn't calculated. Correlations that make electrons heavier are left out.", "These are the figures of the magnetic order that is given, and can change much with that order."], "caution": "The crystal's structure or ground state is in some doubt; see the notes after the results.", "values": {"plasma_frequency_eV": 2.91, "rms_fermi_velocity_1e5_m_per_s": 3.26, "resistivity_times_mean_free_path_1e-16_ohm_m2": 21.1, "lowest_plasma_frequency_eV": 2.48, "highest_plasma_frequency_eV": 3.26, "resistivity_times_mean_free_path_along_best_axis_1e-16_ohm_m2": 17.4, "resistivity_times_mean_free_path_along_worst_axis_1e-16_ohm_m2": 29.0}, "structure": {"cell": {"a": 5.433, "b": 11.89, "c": 5.502}, "sites": [["Mg", "8j", 0.2467, 0.3342, 0], ["Ni", "4a", 0, 0, 0.25], ["Rh", "4b", 0.5, 0, 0.25], ["P", "8j", 0.2308, 0.1164, 0]], "relaxed_in": "r²SCAN", "starting_structure": "a calculated one from the Alexandria database"}, "ground_state": {"method": "r²SCAN", "program": "dft", "energy_above_hull_meV_per_atom": 99, "magnetic_order": "antiferromagnetic", "kind_of_order_is_decided_in_this_method": false}, "notes_on_the_results": {"notes": ["The plasma frequency is 3.26 eV along a, 2.94 along c and 2.48 along b, with a root mean square of 2.91. On their own k-mesh, these sums have 0.45 states per eV and atom at the Fermi level.", "The resistivity times λ is 17.4 × 10⁻¹⁶ Ω m² along a, 19.9 along c and 29.0 along b, with a harmonic mean of 21.1.", "The remaining notes are on the crystal's structure and ground state.", "The magnetic order is undecided, since the lowest states are too close to rank with confidence. DFT often gives a metal weak moments that the real one lacks, so this one's may not be real."]}, "run_times": {"this_property": ["r²SCAN single point with band energies, 14 runs (24 atoms, 294 k-points, spin-polarised): from 50 s (bands at 360 k-points) to 3.5 min (bands at 320 k-points) on 16 vCPUs, summing to 28 min.", "BoltzTraP2, band interpolation and Boltzmann transport, 5 runs (24 atoms, 24 bands): from 5 s (294 irreducible k-points) to 31 s (1,800 irreducible k-points) on 4 vCPUs, summing to 56 s.", "Together these used 7.4 vCPU-hours."]}}